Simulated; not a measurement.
{"material": "amorphous B₇₀Si₂₂Na₈ oxide", "family": "silicate glasses and oxynitrides", "design": {"base": "B", "second": "Si", "second_percent": 22, "third": "Na", "third_percent": 8, "fourth": null, "fourth_percent": 0, "nitrogen": 0}, "nominal_atomic_percent": {"B": 27.67, "Na": 3.16, "O": 60.47, "Si": 8.7}, "method": "One cell of this glass, which learned potentials quenched from the melt and DFT then relaxed. One cell's values scatter about the glass's. Springs kept the hot anions from pairing. So fast a quench leaves more disorder than a real glass has, and the composition may really crystallise or unmix. VASP then calculated the cells in r²SCAN+rVV10 at one k-point, without spin. A learned potential proposes how the ions follow a strain or a field, and directions in which it slides are pinned. That can leave one cell's modulus a fifth too high. The moduli are Voigt's averages, an upper bound. Neighbours are counted within 1.32 times the cation's usual distance to its three nearest anions, and their means are over the cations. The mean bond length averages each kind of bond's median. The formation energy is from the elements' crystals and molecules, with no correction. The electrons' responses are plain r²SCAN's. The spectrum is of independent electrons on a finer mesh, with the empty bands raised by HSE06's shift. Tauc's line is fitted where α is 30,000 to 200,000 per cm, and no gap is given where it ends well below the cells' lowest transitions. The index is at 633 nm, from ε∞ in a finite field, with that spectrum's dispersion.", "check_against_measurements": {"summary": "Against measurements on dense films and bulk glasses of oxides and oxynitrides, this method's mean error, and its root-mean-square error in a change, were: density 1% low and 5% (45 cases); Young's modulus 18% low and 21% (29 cases); index 1% high and 3% (34 cases); dielectric constant κ 3% low and 37% (76 cases); Tauc gap 13% low and 23% (31 cases, and 1 with no value). Over amorphous materials of all sorts, they were 1% high and 2% for 50 bond lengths, and 1% high and 13% for 53 coordination numbers. No formation energy or thermal conductivity was compared.", "properties": {"density": {"bar": "met", "least_change_taken_as_resolved": "12%"}, "Young's modulus": {"bar": "missed, with an error in a change of 21% (23% among films), against a bar of 11% and 64% for predicting no change", "least_change_taken_as_resolved": "26%"}, "refractive index": {"bar": "missed, with an error in a change of 4.1% among films, against a bar of 3.5% and 19% for predicting no change", "least_change_taken_as_resolved": "7%"}, "dielectric constant κ": {"bar": "missed, with an error in a change of 37% (45% among films), against a bar of 15% and 90% for predicting no change", "least_change_taken_as_resolved": "57%"}, "Tauc gap": {"bar": "missed, with an error in a change of 23%, against a bar of 9% and 39% for predicting no change", "least_change_taken_as_resolved": "26%"}, "mean bond length": {"bar": "missed, with an error in a change of 2.7% among films, against a bar of 2% and 22% for predicting no change", "least_change_taken_as_resolved": "4%"}, "mean coordination number": {"bar": "missed, with an error in a change of 13% (15% among films), against a bar of 10% and 69% for predicting no change", "least_change_taken_as_resolved": "17%"}}}, "atoms_in_the_cell": {"B": 28, "Na": 4, "O": 60, "Si": 8}, "density_g_per_cm3": 2.147, "mean_coordination": 3.575, "mean_bond_length_angstrom": 1.638, "formation_energy_ev_per_atom": -2.613, "failures": ["It gave no elastic constants. They came out unstable, which this method's noise can cause."], "structure_from_the_learned_potential": {"cubic_cell_side_angstrom": 10.679, "positions_angstrom": {"B": [[4.918, 9.581, 2.25], [0.288, 8.651, 2.204], [0.235, 5.284, 3.966], [10.426, 8.4, 6.09], [4.282, 8.569, 7.466], [5.91, 7.191, 0.412], [1.852, 10.385, 9.842], [9.917, 2.305, 0.811], [7.47, 4.729, 5.873], [5.659, 2.128, 8.647], [6.444, 0.965, 6.734], [3.419, 1.725, 9.373], [7.061, 6.341, 2.447], [5.84, 9.123, 9.37], [0.493, 7.374, 8.036], [8.805, 0.878, 6.381], [2.024, 3.906, 3.244], [4.641, 5.033, 9.085], [0.556, 1.304, 6.091], [9.131, 4.509, 7.857], [6.406, 4.06, 3.617], [3.075, 3.671, 7.836], [1.44, 1.951, 2.024], [6.434, 10.647, 0.473], [7.323, 0.1, 4.752], [6.13, 8.806, 4.161], [3.544, 6.421, 0.176], [4.146, 4.91, 4.314]], "Na": [[4.42, 1.776, 3.909], [9.123, 0.141, 9.313], [9.44, 2.819, 4.134], [0.434, 2.155, 8.888]], "O": [[5.903, 9.742, 1.35], [2.805, 10.342, 4.523], [7.438, 4.125, 4.666], [1.403, 0.627, 2.345], [6.427, 5.205, 2.726], [6.817, 2.81, 8.765], [8.51, 4.767, 9.034], [6.145, 8.118, 5.325], [6.984, 6.948, 1.206], [0.615, 2.065, 5.061], [1.596, 0.545, 6.675], [5.021, 9.361, 8.303], [0.632, 0.003, 9.549], [10.014, 1.132, 6.886], [9.84, 8.81, 2.962], [2.85, 4.742, 3.925], [5.422, 1.445, 7.464], [4.426, 6.13, 4.864], [4.655, 6.832, 0.843], [7.804, 7.025, 3.409], [6.53, 10.25, 9.838], [7.139, 9.742, 3.922], [1.556, 8.807, 2.727], [6.934, 1.141, 0.876], [2.252, 4.149, 6.867], [7.721, 0.812, 7.242], [4.32, 4.231, 8.01], [6.023, 7.905, 9.917], [3.594, 5.631, 9.728], [3.775, 10.306, 2.164], [1.218, 6.545, 7.207], [0.135, 8.28, 0.921], [8.569, 0.61, 5.037], [7.27, 3.776, 0.528], [0.834, 8.974, 5.507], [6.63, 5.711, 6.328], [10.51, 4.401, 7.844], [2.312, 6.771, 0.628], [5.095, 8.694, 3.291], [9.431, 2.167, 10.289], [0.602, 2.468, 1.114], [6.212, 0.612, 5.421], [4.679, 7.274, 7.232], [9.047, 2.384, 1.94], [8.503, 4.292, 6.67], [4.727, 2.094, 9.634], [10.273, 6.322, 3.395], [0.725, 4.315, 3.138], [9.376, 7.891, 5.377], [3.196, 9.106, 6.838], [5.922, 5.168, 9.506], [5.053, 3.914, 4.195], [0.25, 5.101, 5.314], [2.945, 0.618, 9.916], [6.63, 2.793, 2.885], [2.658, 2.587, 8.572], [2.425, 2.74, 2.64], [10.352, 8.311, 7.469], [0.564, 7.217, 9.361], [2.315, 9.092, 10.189]], "Si": [[2.36, 10.172, 2.971], [9.278, 7.547, 3.788], [0.902, 5.021, 6.775], [1.345, 7.871, 10.604], [2.117, 9.9, 5.942], [7.469, 2.526, 1.532], [5.468, 6.752, 5.912], [7.165, 4.117, 9.653]]}}, "structure_relaxed_by_dft": {"cubic_cell_side_angstrom": 10.689, "positions_angstrom": {"B": [[4.915, 9.58, 2.245], [0.275, 8.65, 2.205], [0.234, 5.289, 3.965], [10.403, 8.419, 6.123], [4.283, 8.569, 7.481], [5.941, 7.208, 0.408], [1.809, 10.404, 9.856], [9.932, 2.302, 0.806], [7.473, 4.72, 5.883], [5.667, 2.117, 8.675], [6.45, 0.978, 6.734], [3.403, 1.733, 9.396], [7.075, 6.341, 2.455], [5.878, 9.126, 9.366], [0.482, 7.358, 8.044], [8.821, 0.895, 6.382], [2.031, 3.933, 3.213], [4.666, 5.047, 9.101], [0.575, 1.328, 6.098], [9.146, 4.492, 7.865], [6.405, 4.052, 3.621], [3.092, 3.69, 7.845], [1.45, 1.952, 2.028], [6.45, 10.654, 0.463], [7.336, 0.108, 4.75], [6.14, 8.805, 4.162], [3.563, 6.447, 0.182], [4.146, 4.925, 4.3]], "Na": [[4.508, 1.787, 3.674], [9.072, 0.182, 9.33], [9.46, 2.806, 4.158], [0.444, 2.162, 8.914]], "O": [[5.873, 9.761, 1.321], [2.796, 10.322, 4.551], [7.429, 4.102, 4.68], [1.408, 0.643, 2.392], [6.444, 5.2, 2.734], [6.824, 2.799, 8.811], [8.525, 4.758, 9.042], [6.143, 8.126, 5.334], [7.007, 6.949, 1.209], [0.657, 2.093, 5.07], [1.595, 0.55, 6.7], [5.041, 9.362, 8.31], [0.582, 0.001, 9.563], [10.029, 1.174, 6.885], [9.836, 8.827, 2.966], [2.849, 4.784, 3.886], [5.436, 1.456, 7.477], [4.443, 6.131, 4.872], [4.674, 6.882, 0.836], [7.802, 7.033, 3.428], [6.571, 10.257, 9.836], [7.144, 9.751, 3.931], [1.543, 8.821, 2.728], [6.95, 1.134, 0.885], [2.273, 4.17, 6.872], [7.734, 0.814, 7.242], [4.341, 4.244, 8.028], [6.069, 7.912, 9.917], [3.619, 5.648, 9.746], [3.772, 10.322, 2.196], [1.188, 6.546, 7.179], [0.126, 8.246, 0.928], [8.588, 0.62, 5.036], [7.289, 3.776, 0.548], [0.807, 9.002, 5.555], [6.641, 5.712, 6.336], [10.527, 4.391, 7.84], [2.326, 6.787, 0.64], [5.117, 8.685, 3.273], [9.426, 2.189, 10.297], [0.609, 2.446, 1.105], [6.226, 0.633, 5.414], [4.679, 7.271, 7.242], [9.068, 2.369, 1.95], [8.505, 4.277, 6.682], [4.725, 2.066, 9.653], [10.287, 6.352, 3.435], [0.724, 4.335, 3.11], [9.352, 7.934, 5.39], [3.183, 9.104, 6.873], [5.949, 5.169, 9.531], [5.041, 3.914, 4.177], [0.252, 5.054, 5.305], [2.901, 0.635, 9.943], [6.635, 2.78, 2.885], [2.663, 2.614, 8.595], [2.44, 2.763, 2.616], [10.331, 8.293, 7.501], [0.598, 7.182, 9.365], [2.283, 9.107, 10.195]], "Si": [[2.352, 10.176, 2.999], [9.273, 7.569, 3.804], [0.906, 5.011, 6.765], [1.341, 7.862, 10.615], [2.11, 9.904, 5.976], [7.489, 2.514, 1.537], [5.48, 6.758, 5.926], [7.188, 4.114, 9.681]]}}, "run_times": ["melt and quench on the learned potential PET-MAD-S 1.6, 6 runs (96 to 100 atoms): 2,977 to 4,267 s each on 4 vCPUs (Intel Xeon).", "r²SCAN+rVV10 relaxation in VASP, 6 runs (96 to 100 atoms): 432 to 1,815 s each on 16 vCPUs (AMD EPYC, Intel Xeon).", "r²SCAN response to a field in VASP, 4 runs (96 to 99 atoms): 671 to 1,429 s each on 16 vCPUs (AMD EPYC, Intel Xeon).", "r²SCAN+rVV10 force constants in VASP, 4 runs (96 to 99 atoms): 733 to 1,466 s each on 16 vCPUs (AMD EPYC, Intel Xeon).", "r²SCAN+rVV10 elastic constants in VASP, 4 runs (96 to 99 atoms): 1,080 to 1,579 s each on 16 vCPUs (AMD EPYC, Intel Xeon).", "HSE06 levels in VASP, 4 runs (96 to 99 atoms): 70 to 166 s each on 16 vCPUs (AMD EPYC, Intel Xeon).", "r²SCAN optical spectrum in VASP, 4 runs (96 to 99 atoms): 365 to 825 s each on 16 vCPUs (AMD EPYC, Intel Xeon).", "r²SCAN+rVV10 elastic constants in VASP, with no result, 2 runs: 1,504 to 2,110 s each on 16 vCPUs (AMD EPYC)."]}